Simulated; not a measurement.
{"material": "amorphous Hf₆₆Si₂₁Al₁₃ oxynitride with 10% N", "family": "amorphous high-κ oxides", "design": {"base": "Hf", "second": "Al", "second_percent": 13, "third": "Si", "third_percent": 21, "fourth": null, "fourth_percent": 0, "nitrogen": 10}, "nominal_atomic_percent": {"Al": 4.57, "Hf": 23.22, "N": 6.48, "O": 58.34, "Si": 7.39}, "method": "One cell of this glass, which learned potentials quenched from the melt and DFT then relaxed. One cell's values scatter about the glass's. Springs kept the hot anions from pairing. So fast a quench leaves more disorder than a real glass has, and the composition may really crystallise or unmix. VASP then calculated the cells in r²SCAN+rVV10 at one k-point, without spin. A cell counts as relaxed if no force is over 0.15 eV/Å. A learned potential proposes how the ions follow a strain or a field, and directions in which it slides are pinned. That can leave one cell's modulus a fifth too high. The moduli are Voigt's averages, an upper bound. Neighbours are counted within 1.32 times the cation's usual distance to its three nearest anions, and their means are over the cations. The mean bond length averages each kind of bond's median. The formation energy is from the elements' crystals and molecules, whose runs had their own cutoff and k-meshes, with no correction. The electrons' responses are plain r²SCAN's. The spectrum is of independent electrons on a finer mesh, with the empty bands raised by HSE06's shift. Tauc's line is fitted where α is 30,000 to 200,000 per cm, and no gap is given where it ends well below the cells' lowest transitions. The index is at 633 nm, from ε∞ in a finite field, with that spectrum's dispersion.", "check_against_measurements": {"summary": "Against measurements on dense films and bulk glasses of oxides and oxynitrides, this method's mean error, and its root-mean-square error in a change, were: density 1% low and 5% (45 cases); Young's modulus 18% low and 21% (29 cases); index 1% high and 3% (34 cases); dielectric constant κ 3% low and 37% (76 cases); Tauc gap 13% low and 23% (31 cases, and 1 with no value). Over amorphous materials of all sorts, they were 1% high and 2% for 50 bond lengths, and 1% high and 13% for 53 coordination numbers. No formation energy or thermal conductivity was compared.", "properties": {"density": {"bar": "met", "least_change_taken_as_resolved": "12%"}, "Young's modulus": {"bar": "missed, with an error in a change of 21% (23% among films), against a bar of 11% and 64% for predicting no change", "least_change_taken_as_resolved": "26%"}, "refractive index": {"bar": "missed, with an error in a change of 4.1% among films, against a bar of 3.5% and 19% for predicting no change", "least_change_taken_as_resolved": "7%"}, "dielectric constant κ": {"bar": "missed, with an error in a change of 37% (45% among films), against a bar of 15% and 90% for predicting no change", "least_change_taken_as_resolved": "57%"}, "Tauc gap": {"bar": "missed, with an error in a change of 23%, against a bar of 9% and 39% for predicting no change", "least_change_taken_as_resolved": "26%"}, "mean bond length": {"bar": "missed, with an error in a change of 2.7% among films, against a bar of 2% and 22% for predicting no change", "least_change_taken_as_resolved": "4%"}, "mean coordination number": {"bar": "missed, with an error in a change of 13% (15% among films), against a bar of 10% and 69% for predicting no change", "least_change_taken_as_resolved": "17%"}}}, "atoms_in_the_cell": {"Al": 4, "Hf": 23, "N": 6, "O": 59, "Si": 8}, "density_g_per_cm3": 7.292, "youngs_modulus_gpa": 123.759, "mean_coordination": 5.629, "mean_bond_length_angstrom": 2.009, "formation_energy_ev_per_atom": -3.273, "bulk_modulus_gpa": 108.798, "shear_modulus_gpa": 47.221, "failures": [], "structure_from_the_learned_potential": {"cubic_cell_side_angstrom": 10.776, "positions_angstrom": {"Al": [[10.44, 4.903, 7.068], [4.869, 3.259, 5.841], [7.45, 10.555, 5.84], [6.274, 4.814, 7.792]], "Hf": [[3.57, 6.259, 3.974], [5.618, 0.332, 8.432], [0.936, 6.407, 9.294], [2.232, 0.136, 10.238], [10.735, 2.519, 9.75], [9.742, 10.185, 9.568], [8.307, 3.677, 1.635], [3.285, 5.474, 7.091], [5.17, 9.192, 3.543], [8.006, 6.62, 2.629], [7.042, 9.082, 0.737], [1.673, 8.469, 6.677], [8.012, 6.587, 9.834], [5.306, 5.13, 0.46], [9.377, 7.755, 7.181], [4.536, 7.853, 9.175], [0.998, 4.849, 1.491], [10.688, 5.508, 4.283], [10.44, 8.52, 1.76], [2.686, 8.175, 1.101], [6.286, 7.826, 6.317], [6.027, 1.255, 0.863], [10.358, 10.683, 4.623]], "N": [[8.414, 10.542, 0.3], [10.022, 4.567, 2.475], [1.41, 8.695, 2.761], [7.357, 4.521, 3.436], [6.06, 3.273, 1.458], [8.735, 7.648, 0.816]], "O": [[1.187, 0.565, 3.575], [6.011, 10.423, 2.088], [9.755, 10.288, 2.533], [3.893, 4.05, 10.412], [10.418, 1.541, 0.781], [4.616, 3.986, 7.551], [2.369, 3.441, 1.687], [10.722, 9.119, 5.869], [8.488, 0.354, 4.643], [6.343, 5.263, 9.529], [1.448, 5.116, 7.867], [6.526, 1.866, 9.692], [8.054, 8.95, 6.373], [4.8, 5.153, 2.674], [3.517, 10.182, 3.848], [5.04, 6.534, 7.544], [0.436, 9.502, 0.081], [0.634, 0.544, 9.05], [6.369, 7.73, 10.157], [10.63, 1.391, 5.849], [1.152, 6.829, 0.607], [6.376, 4.504, 5.965], [4.559, 1.478, 6.512], [7.454, 5.498, 0.934], [2.124, 2.176, 6.868], [4.053, 1.528, 0.536], [4.0, 6.729, 0.1], [7.58, 3.579, 7.988], [2.671, 10.353, 1.399], [4.999, 7.438, 4.809], [7.557, 6.654, 4.87], [10.642, 6.496, 6.149], [9.09, 4.645, 5.622], [2.54, 10.238, 6.587], [8.76, 8.539, 8.996], [2.706, 7.205, 8.317], [3.956, 7.763, 2.536], [5.267, 2.823, 4.16], [1.958, 2.228, 10.221], [8.103, 1.693, 2.033], [0.527, 4.508, 10.335], [0.41, 8.205, 8.273], [3.157, 9.088, 10.043], [6.655, 8.028, 2.496], [8.729, 3.369, 10.364], [3.516, 0.619, 8.627], [1.666, 5.737, 3.269], [9.824, 7.191, 3.352], [9.081, 1.393, 8.962], [10.588, 3.214, 7.753], [7.582, 6.633, 7.596], [3.712, 4.663, 5.274], [9.813, 5.968, 8.602], [5.374, 9.135, 7.803], [7.133, 0.618, 7.304], [0.703, 4.013, 5.577], [6.04, 9.698, 5.226], [2.563, 6.972, 5.688], [5.772, 10.292, 10.284]], "Si": [[9.231, 0.66, 1.462], [7.614, 5.011, 5.059], [3.121, 0.918, 7.038], [3.132, 2.863, 0.387], [2.155, 10.217, 2.982], [5.786, 3.84, 3.049], [0.634, 2.616, 6.428], [7.913, 2.546, 9.131]]}}, "structure_relaxed_by_dft": {"cubic_cell_side_angstrom": 10.757, "positions_angstrom": {"Al": [[10.411, 4.917, 7.061], [4.823, 3.248, 5.802], [7.378, 10.548, 5.794], [6.263, 4.758, 7.75]], "Hf": [[3.55, 6.243, 3.941], [5.633, 0.327, 8.41], [0.879, 6.401, 9.312], [2.318, 0.173, 10.25], [10.695, 2.517, 9.739], [9.908, 10.005, 9.473], [8.296, 3.635, 1.589], [3.241, 5.458, 7.06], [5.192, 9.099, 3.473], [8.06, 6.547, 2.594], [7.126, 9.027, 0.692], [1.614, 8.421, 6.693], [7.986, 6.49, 9.802], [5.295, 5.149, 0.463], [9.277, 7.731, 7.16], [4.52, 7.783, 9.168], [0.956, 4.861, 1.496], [10.674, 5.61, 4.288], [10.338, 8.653, 1.697], [2.616, 8.204, 1.075], [6.227, 7.809, 6.3], [5.957, 1.258, 0.877], [10.328, 10.701, 4.693]], "N": [[8.864, 10.171, 0.447], [9.93, 4.642, 2.497], [1.363, 8.708, 2.744], [7.357, 4.482, 3.428], [6.028, 3.27, 1.453], [8.807, 7.478, 0.778]], "O": [[1.274, 0.566, 3.783], [6.021, 10.34, 2.02], [9.883, 10.444, 2.645], [3.918, 4.043, 10.358], [10.368, 1.749, 0.9], [4.587, 3.975, 7.51], [2.378, 3.487, 1.669], [10.636, 9.126, 5.926], [8.428, 0.344, 4.598], [6.286, 5.235, 9.472], [1.424, 5.119, 7.89], [6.48, 1.905, 9.691], [7.976, 8.97, 6.406], [4.807, 5.16, 2.668], [3.559, 10.103, 3.821], [4.95, 6.549, 7.499], [0.669, 9.359, 0.025], [0.676, 0.558, 9.076], [6.336, 7.651, 10.192], [10.49, 1.46, 5.892], [1.174, 6.776, 0.603], [6.346, 4.51, 5.931], [4.517, 1.474, 6.442], [7.426, 5.417, 0.902], [2.076, 2.145, 6.862], [3.992, 1.515, 0.48], [3.933, 6.693, 0.078], [7.565, 3.521, 7.927], [2.608, 10.422, 1.441], [5.006, 7.377, 4.76], [7.569, 6.658, 4.848], [10.679, 6.549, 6.182], [9.084, 4.708, 5.646], [2.504, 10.186, 6.623], [8.66, 8.477, 8.997], [2.615, 7.249, 8.331], [3.913, 7.733, 2.496], [5.242, 2.811, 4.137], [1.932, 2.264, 10.186], [7.974, 1.585, 1.794], [0.473, 4.508, 10.329], [0.304, 8.265, 8.318], [3.35, 9.16, 10.091], [6.684, 7.952, 2.409], [8.7, 3.402, 10.28], [3.551, 0.651, 8.598], [1.641, 5.731, 3.26], [9.812, 7.268, 3.348], [9.037, 1.294, 9.062], [10.543, 3.23, 7.773], [7.51, 6.578, 7.549], [3.668, 4.643, 5.246], [9.758, 5.956, 8.563], [5.394, 9.113, 7.844], [7.088, 0.682, 7.24], [0.699, 4.051, 5.599], [5.996, 9.644, 5.196], [2.558, 6.965, 5.673], [6.051, 10.331, 10.252]], "Si": [[9.294, 0.673, 1.476], [7.603, 5.01, 5.043], [3.104, 0.906, 7.011], [3.11, 2.897, 0.357], [2.148, 10.208, 3.036], [5.78, 3.834, 3.041], [0.602, 2.643, 6.433], [7.886, 2.503, 9.096]]}}, "run_times": ["melt and quench on the learned potential PET-MAD-S 1.6 (with VASP's single points, to correct its pressure), 6 runs (97 to 102 atoms): 4,451 to 5,090 s each on 4 vCPUs (AMD EPYC, Intel Xeon).", "r²SCAN+rVV10 relaxation in VASP, 6 runs (97 to 102 atoms): 380 to 642 s each on 16 vCPUs (AMD EPYC, Intel Xeon).", "r²SCAN response to a field in VASP, 4 runs (97 to 102 atoms): 726 to 1,857 s each on 16 vCPUs (AMD EPYC, Intel Xeon).", "r²SCAN+rVV10 force constants in VASP, 4 runs (97 to 102 atoms): 459 to 781 s each on 16 vCPUs (AMD EPYC, Intel Xeon).", "r²SCAN+rVV10 elastic constants in VASP, 6 runs (97 to 102 atoms): 618 to 1,461 s each on 16 vCPUs (AMD EPYC, Intel Xeon).", "HSE06 levels in VASP, 4 runs (97 to 102 atoms): 114 to 196 s each on 16 vCPUs (AMD EPYC, Intel Xeon).", "r²SCAN optical spectrum in VASP, 4 runs (97 to 102 atoms): 599 to 973 s each on 16 vCPUs (AMD EPYC, Intel Xeon)."]}